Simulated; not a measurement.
{"formula": "ScCrRh4Al2", "space_group": "P4/mmm", "property": "electric field gradients and quadrupole couplings", "method": {"name": "r²SCAN", "program": "dft", "known_error": "In our tests on 74 crystals, none a known magnet or with a U, 83 quadrupole couplings lay typically 10% from the measured ones, but small ones can be far off, and in four salts with nearly degenerate d orbitals Fe's Mössbauer splittings were mostly 1.6 to 3 times too large."}, "notes": ["The gradients are for atoms at rest. Vzz is the tensor's principal value of largest size. A coupling is the size of eQVzz/h, for the isotope's tabulated quadrupole moment Q (Stone, IAEA, INDC(NDS)-0833, 2021). A site's number counts its element's sites in the structure's order.", "The remaining notes are on the crystal's structure and ground state.", "r²SCAN can give a metal moments that are too large, or that the real one lacks, and can choose the wrong order."], "caution": "Some of these results are doubtful; see the notes after them.", "structure": {"cell": {"a": 4.315, "c": 6.08}, "sites": [["Sc", "1a", 0, 0, 0], ["Cr", "1d", 0.5, 0.5, 0.5], ["Rh", "4i", 0, 0.5, 0.2588], ["Al", "1b", 0, 0, 0.5], ["Al", "1c", 0.5, 0.5, 0]], "relaxed_in": "r²SCAN", "starting_structure": "a calculated one from the Open Quantum Materials Database"}, "values": {"sites": {"Sc": {"Vzz_1e21_V_per_m2": -0.02}, "Cr": {"Vzz_1e21_V_per_m2": 0.98, "asymmetry": 0.75, "isotope": "53Cr", "quadrupole_coupling_size_MHz": 3.55, "highest_NQR_line_MHz": 1.94}, "Rh": {"Vzz_1e21_V_per_m2": -1.2, "asymmetry": 0.91}, "Al1": {"Vzz_1e21_V_per_m2": -0.31, "asymmetry": 0.09, "Vzz_axis": "along c", "isotope": "27Al", "quadrupole_coupling_size_MHz": 1.1, "highest_NQR_line_MHz": 0.328}, "Al2": {"Vzz_1e21_V_per_m2": 0.31, "asymmetry": 0.27, "Vzz_axis": "along c", "isotope": "27Al", "quadrupole_coupling_size_MHz": 1.09, "highest_NQR_line_MHz": 0.323}}}, "ground_state": {"method": "r²SCAN", "program": "dft", "energy_above_hull_meV_per_atom": 0, "magnetic_order": "antiferromagnetic"}, "notes_on_the_results": {"notes": ["By Löwdin's projections, Al1's p orbital along the axis of Vzz holds 0.77 electrons, and the two across it 0.78 each on average; Al2's p orbital along the axis of Vzz holds 0.80 electrons, and the two across it 0.80 each on average. These counts move charge from anions to cations, so they compare only between sites with like neighbours, and to about 0.03 electron. In our tests an imbalance of under 0.2 electron followed the gradient poorly.", "At Sc, Cr and Rh, a coarser mesh of k-points may change the gradient by up to a quarter, or by 0.04 × 10²¹ V/m² where it is small.", "At Sc the asymmetry comes out as 0.37, and 45Sc's coupling and highest NQR line as 0.115 and 0.024 MHz. Only Vzz is given as a value, and it shows only that the gradient is near zero, since in a metal so small a one may be mostly the k-mesh's noise.", "The gradients are those of the magnetic state, whose order, uneven filling of the orbitals or slight distortion can give a site a gradient or an asymmetry that the structure's symmetry forbids. Where it makes a site's atoms differ, the largest is given. Vzz runs from −1.20 to +0.94 at Rh. An NQR line leaves out the hyperfine field of that order, which would split it.", "Where the asymmetry is near 1, Vzz's sign and axis say little."]}, "run_times": {"this_property": ["r²SCAN single point with electric field gradients, 2 runs (16 atoms, spin-polarised): 22 s (384 k-points) and 45 s (864 k-points) on 16 vCPUs (AMD EPYC).", "r²SCAN single point (16 atoms, 384 k-points, spin-polarised): 30 s on 16 vCPUs (AMD EPYC).", "Together these used 26 vCPU-minutes."]}}